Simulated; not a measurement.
{"formula": "NaCuCrSe3", "space_group": "P2_1/m", "property": "magnetic ground state among collinear orders", "method": {"name": "r²SCAN", "program": "dft", "known_error": "On metals of V to Ni other than oxides and halides in our tests, it told rightly whether a magnet has a net moment or is an antiferromagnet in 82 of 96, made strong magnets' net moments 14% too large on average, and gave moments to 13 of 22 that have no magnetic order. Its competing phases and elements may have used any of our builds. Put on one zero, their energies agreed within 0.13 meV per atom in nine of ten, but about one magnetic run in fifty ended in another state."}, "notes": ["The moments are spins alone, and a site's is that within a sphere whose radius is about 0.4 of its atom's shortest bond.", "A label such as Se1 counts that element's sites, in the structure's order.", "The polarisation is averaged over about 0.1 eV.", "Moments that are too large can reverse the polarisation's sign, as they do in iron.", "In our tests r²SCAN made most magnetic metals' net moments too large, a few by over half. A weak moment can be several times too large, and even a large one may not be real.", "Without a U, r²SCAN can turn an insulating sulfide or selenide with moments into a metal, as r²SCAN did GaV₄S₈ in our tests, though most such metals had no gap in HSE06 either."], "caution": "Some of these results are doubtful; see the notes after them.", "structure": {"cell": {"a": 7.958, "b": 3.694, "c": 8.995, "beta": 109.14}, "sites": [["Na", "2e", 0.2109, 0.25, 0.2441], ["Cu", "2e", 0.0805, 0.25, 0.5972], ["Cr", "2e", 0.6762, 0.25, 0.1541], ["Se", "2e", 0.1127, 0.25, 0.8675], ["Se", "2e", 0.5474, 0.25, 0.856], ["Se", "2e", 0.7566, 0.25, 0.459]], "relaxed_in": "r²SCAN", "starting_structure": "a calculated one from the Alexandria database"}, "values": {"magnetic_order": "ferromagnetic", "kind_of_order_is_decided_in_this_method": false, "net_moment_μB_per_formula_unit": 2.52, "magnetisation_T": 0.24, "site_moments_μB": {"Cu": -0.09, "Cr": 2.85, "Se1": -0.1, "Se2": -0.15, "Se3": -0.09}, "spin_polarisation_at_fermi_level_percent": 27, "list_of_orders": [{"order": "parallel spins", "energy_meV_per_magnetic_atom": 0}, {"order": "spins opposed in none of the Cr–Cr pairs at 3.69 Å, none at 3.72 Å, all at 6.86 Å and none at 6.90 Å", "energy_meV_per_magnetic_atom": 2.6}, {"order": "spins opposed in half of the Cr–Cr pairs at 3.69 Å, 1/4 at 3.72 Å, 1/4 at 6.86 Å and 1/4 at 6.90 Å", "energy_meV_per_magnetic_atom": 32}, {"order": "spins opposed in none of the Cr–Cr pairs at 3.69 Å, none at 3.72 Å, none at 6.86 Å and all at 6.90 Å", "energy_meV_per_magnetic_atom": 34}, {"order": "spins opposed in all of the Cr–Cr pairs at 3.69 Å, half at 3.72 Å, half at 6.86 Å and half at 6.90 Å", "energy_meV_per_magnetic_atom": 67}]}, "ground_state": {"method": "r²SCAN", "program": "dft", "energy_above_hull_meV_per_atom": 37}, "notes_on_the_results": {"notes": ["By their coarse meshes of k-points, the list's energies can be several meV off.", "The magnetic order is undecided, since the lowest states are too close to rank with confidence. One of them has opposed spins and no net moment, and the values are for another.", "This is the lowest state found from 11 collinear starts. The list's distances and energies, per Cr, are from rougher runs with fewer k-points, on the structure relaxed from parallel spins. With the full k-points, and relaxed only where that promised a gain, the best other state lies 2.6 meV per Cr higher. The list leaves out further states, from +35 up."]}}